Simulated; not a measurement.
{"material": "monolayer MoS₂ on Al(111)", "family": "contacts to monolayer semiconductors", "design": {"channel": "MoS2", "contact": "Al", "face": null}, "system": "monolayer MoS₂ on Al(111)", "channel": "MoS₂", "contact": "Al", "contact_structure": "fcc", "contact_face": "(111)", "method": "One unstrained sheet on a slab of the contact, relaxed in r²SCAN+rVV10 by our DFT code, with 0.1 eV of Gaussian smearing, from a structure that the learned potential PET-MAD had chosen and relaxed. The free sheet's HSE06 band edges, with spin–orbit shifts from r²SCAN in VASP, are placed by the electrostatic potential at the sheet's innermost atoms. The values are the cells' weighted mean.", "check_against_measurements": {"summary": "Against published spectra of 18 monolayers on clean conductors (such as those of Bruix et al.), hole barriers were 0.20 eV off (root mean square, and 0.64 at worst), and the change from one channel to another 0.13 eV off, while three monolayer transistors' electron barriers (Xing et al. and Liu et al.) were 0.16 to 0.63 eV under the calculated ones. The change from one contact to another is much less sure: in those spectra it was 0.23 eV off, no better than predicting no change (0.20), and in devices, mostly of thicker flakes that were calculated as one sheet, it was 0.34 eV off against 0.42, a gain that rests on one laboratory's series, with only 5 of 14 large calculated changes measured at half their size or more. One more measured contact gave no result, as its relaxation didn't settle. A later comparison, with one spectrum each of MoSSe, WSSe, PtTe₂, phosphorene, arsenene and PbI₂ (such as that of Sakano et al.), was worse: their hole barriers were 0.38 eV off (0.73 for phosphorene), and a change of channel 0.41 eV, against 0.73 for predicting none. Beyond those, only the dichalcogenides of Mo and W, PtSe₂, InSe and GaSe were compared. The other properties, the metallic compounds and most of the other contacts weren't.", "properties": {"electron barrier": {"bar": "missed, with an error of 0.23 eV in a change of contact in spectra, against 0.20 for predicting no change, though it met the bar in devices and, over all the spectra, for a change of channel", "least_change_taken_as_resolved": "0.45 eV"}, "hole barrier": {"bar": "missed, with an error of 0.23 eV in a change of contact in spectra, against 0.20 for predicting no change, though it met the bar in devices and, over all the spectra, for a change of channel", "least_change_taken_as_resolved": "0.45 eV"}}, "failed": {"a barrier's change between two contacts, against spectra": "an error in a change of 0.23 eV, against a bar of 0.40 and 0.20 for predicting no change, though it beat that against devices"}}, "limits": "This is an ideal, clean and static contact to an undoped sheet, unlike a metal that is evaporated straight onto one. The free sheet's edges are moved rigidly, which leaves out the contact's screening of the gap and the mixing of their states. Barriers read from transistors can be far lower. Only Fe, Co and Ni have spin, and no charge density wave is looked for. The sheet can shift one thin slab's work function by up to about 0.3 eV.", "definitions": "The electron barrier is the sheet's conduction edge less the Fermi level, and the hole barrier the Fermi level less its valence edge. The spacing is between the two facing planes of atoms. The work of separation parts the two without letting either relax.", "free_sheet": {"lattice_A": [3.172, 3.172], "ionisation_energy_eV": 6.305, "electron_affinity_eV": 4.228}, "values": {"electron_barrier_eV": 0.359, "hole_barrier_eV": 1.719, "work_function_of_slab_underside_eV": 4.129, "vacuum_level_change_on_adding_sheet_eV": 0.465, "rigid_work_of_separation_J_per_m2": 0.42, "spacing_between_outer_planes_A": 3.143}, "cells": [{"contact_thickness": "4 planes", "contact_strains": [-0.0081, -0.0081], "area_A2": 61.01, "weight": 0.5, "values": {"electron_barrier_eV": 0.262, "hole_barrier_eV": 1.816, "work_function_of_slab_underside_eV": 4.054, "vacuum_level_change_on_adding_sheet_eV": 0.435, "rigid_work_of_separation_J_per_m2": 0.418, "spacing_between_outer_planes_A": 3.107}, "largest_force_eV_per_A": 0.015, "structure_from_learned_potential": {"cell_A": [[-1.586, 8.242, 0.0], [-6.345, -5.495, 0.0], [0.0, 0.0, 27.092]], "symbols": ["Mo", "S", "S", "Mo", "S", "S", "Mo", "S", "S", "Mo", "S", "S", "Mo", "S", "S", "Mo", "S", "S", "Mo", "S", "S", "Al", "Al", "Al", "Al", "Al", "Al", "Al", "Al", "Al", "Al", "Al", "Al", "Al", "Al", "Al", "Al", "Al", "Al", "Al", "Al", "Al", "Al", "Al", "Al", "Al", "Al", "Al", "Al", "Al", "Al", "Al", "Al", "Al", "Al", "Al", "Al"], "positions_A": [[-5.593, -3.192, 18.522], [-5.591, -1.365, 20.09], [-5.583, -1.358, 16.964], [-7.179, -0.456, 18.522], [-7.177, 1.376, 20.091], [-7.177, 1.374, 16.971], [-4.0, -0.454, 18.52], [-4.012, 1.376, 20.092], [-4.004, 1.377, 16.971], [-5.595, 2.295, 18.522], [-5.594, 4.127, 20.087], [-5.603, 4.137, 16.954], [-0.829, -0.457, 18.523], [-0.832, 1.377, 20.091], [-0.833, 1.384, 16.974], [-2.424, 2.291, 18.528], [-2.423, 4.126, 20.09], [-2.429, 4.11, 16.964], [-4.008, 5.037, 18.516], [-4.004, 6.868, 20.087], [-3.989, 6.864, 16.955], [-1.07, 5.526, 13.947], [-3.154, 3.696, 14.048], [-0.536, 2.744, 13.948], [-5.271, 1.825, 13.95], [-2.657, 0.915, 13.944], [0.011, 0.012, 13.944], [-4.796, -0.939, 14.029], [-3.723, 6.451, 14.148], [-5.794, 4.555, 14.158], [-6.873, 1.526, 11.653], [-2.644, 5.189, 11.653], [-6.345, -1.221, 11.653], [-4.758, 3.358, 11.653], [-2.115, 2.442, 11.653], [-5.816, -3.968, 11.653], [-4.23, 0.61, 11.653], [-1.586, -0.305, 11.653], [-3.701, -2.137, 11.653], [-6.345, 3.052, 9.334], [-2.115, 6.716, 9.334], [-5.816, 0.305, 9.334], [-4.23, 4.884, 9.334], [-1.586, 3.968, 9.334], [-5.287, -2.442, 9.334], [-3.701, 2.137, 9.334], [-1.057, 1.221, 9.334], [-3.172, -0.61, 9.334], [-4.23, -3.663, 7.0], [-6.345, -5.495, 7.0], [-5.287, 1.832, 7.0], [-2.115, -1.832, 7.0], [-1.057, 5.495, 7.0], [-4.758, -0.916, 7.0], [-3.172, 3.663, 7.0], [-0.529, 2.747, 7.0], [-2.644, 0.916, 7.0]]}, "structure_after_dft": {"cell_A": [[-1.586, 8.242, 0.0], [-6.345, -5.495, 0.0], [0.0, 0.0, 27.092]], "symbols": ["Mo", "S", "S", "Mo", "S", "S", "Mo", "S", "S", "Mo", "S", "S", "Mo", "S", "S", "Mo", "S", "S", "Mo", "S", "S", "Al", "Al", "Al", "Al", "Al", "Al", "Al", "Al", "Al", "Al", "Al", "Al", "Al", "Al", "Al", "Al", "Al", "Al", "Al", "Al", "Al", "Al", "Al", "Al", "Al", "Al", "Al", "Al", "Al", "Al", "Al", "Al", "Al", "Al", "Al", "Al"], "positions_A": [[-5.594, -3.199, 18.589], [-5.593, -1.368, 20.143], [-5.591, -1.367, 17.023], [-7.181, -0.456, 18.587], [-7.178, 1.375, 20.142], [-7.18, 1.376, 17.023], [-4.005, -0.457, 18.587], [-4.01, 1.375, 20.143], [-4.006, 1.373, 17.026], [-5.595, 2.293, 18.586], [-5.595, 4.124, 20.142], [-5.599, 4.131, 17.019], [-0.833, -0.456, 18.588], [-0.834, 1.376, 20.145], [-0.834, 1.38, 17.028], [-2.423, 2.29, 18.591], [-2.422, 4.124, 20.143], [-2.43, 4.116, 17.024], [-4.009, 5.038, 18.587], [-4.006, 6.869, 20.142], [-3.999, 6.864, 17.02], [-1.058, 5.497, 13.892], [-3.165, 3.67, 13.928], [-0.525, 2.743, 13.895], [-5.286, 1.831, 13.893], [-2.648, 0.922, 13.893], [-0.003, -0.002, 13.894], [-4.764, -0.918, 13.919], [-3.707, 6.42, 13.968], [-5.813, 4.572, 13.965], [-6.873, 1.526, 11.602], [-2.644, 5.189, 11.602], [-6.345, -1.221, 11.602], [-4.758, 3.358, 11.602], [-2.115, 2.442, 11.602], [-5.816, -3.968, 11.602], [-4.23, 0.61, 11.602], [-1.586, -0.305, 11.602], [-3.701, -2.137, 11.602], [-6.345, 3.052, 9.321], [-2.115, 6.716, 9.321], [-5.816, 0.305, 9.321], [-4.23, 4.884, 9.321], [-1.586, 3.968, 9.321], [-5.287, -2.442, 9.321], [-3.701, 2.137, 9.321], [-1.057, 1.221, 9.321], [-3.172, -0.61, 9.321], [-4.23, -3.663, 7.01], [-6.345, -5.495, 7.01], [-5.287, 1.832, 7.01], [-2.115, -1.832, 7.01], [-1.057, 5.495, 7.01], [-4.758, -0.916, 7.01], [-3.172, 3.663, 7.01], [-0.529, 2.747, 7.01], [-2.644, 0.916, 7.01]]}}, {"contact_thickness": "5 planes", "contact_strains": [-0.0081, -0.0081], "area_A2": 61.01, "weight": 0.5, "values": {"electron_barrier_eV": 0.456, "hole_barrier_eV": 1.621, "work_function_of_slab_underside_eV": 4.204, "vacuum_level_change_on_adding_sheet_eV": 0.495, "rigid_work_of_separation_J_per_m2": 0.423, "spacing_between_outer_planes_A": 3.18}, "largest_force_eV_per_A": 0.018, "structure_from_learned_potential": {"cell_A": [[-1.586, 8.242, 0.0], [-6.345, -5.495, 0.0], [0.0, 0.0, 29.42]], "symbols": ["Mo", "S", "S", "Mo", "S", "S", "Mo", "S", "S", "Mo", "S", "S", "Mo", "S", "S", "Mo", "S", "S", "Mo", "S", "S", "Al", "Al", "Al", "Al", "Al", "Al", "Al", "Al", "Al", "Al", "Al", "Al", "Al", "Al", "Al", "Al", "Al", "Al", "Al", "Al", "Al", "Al", "Al", "Al", "Al", "Al", "Al", "Al", "Al", "Al", "Al", "Al", "Al", "Al", "Al", "Al", "Al", "Al", "Al", "Al", "Al", "Al", "Al", "Al", "Al"], "positions_A": [[-5.593, -3.195, 20.851], [-5.591, -1.367, 22.419], [-5.584, -1.36, 19.293], [-7.18, -0.458, 20.852], [-7.177, 1.373, 22.42], [-7.178, 1.372, 19.3], [-4.001, -0.456, 20.849], [-4.012, 1.374, 22.42], [-4.004, 1.375, 19.3], [-5.596, 2.292, 20.85], [-5.595, 4.125, 22.416], [-5.603, 4.135, 19.284], [-0.829, -0.459, 20.852], [-0.832, 1.375, 22.42], [-0.833, 1.382, 19.303], [-2.424, 2.289, 20.857], [-2.424, 4.124, 22.419], [-2.429, 4.109, 19.293], [-4.008, 5.035, 20.845], [-4.004, 6.866, 22.416], [-3.99, 6.861, 19.285], [-1.073, 5.526, 16.266], [-3.156, 3.697, 16.365], [-0.536, 2.744, 16.268], [-5.273, 1.825, 16.268], [-2.658, 0.917, 16.264], [0.009, 0.011, 16.266], [-4.797, -0.94, 16.346], [-3.727, 6.452, 16.474], [-5.796, 4.552, 16.484], [-6.873, 1.526, 13.979], [-2.644, 5.189, 13.979], [-6.345, -1.221, 13.979], [-4.758, 3.358, 13.979], [-2.115, 2.442, 13.979], [-5.816, -3.968, 13.979], [-4.23, 0.61, 13.979], [-1.586, -0.305, 13.979], [-3.701, -2.137, 13.979], [-6.345, 3.052, 11.658], [-2.115, 6.716, 11.658], [-5.816, 0.305, 11.658], [-4.23, 4.884, 11.658], [-1.586, 3.968, 11.658], [-5.287, -2.442, 11.658], [-3.701, 2.137, 11.658], [-1.057, 1.221, 11.658], [-3.172, -0.61, 11.658], [-4.23, -3.663, 9.337], [-6.345, -5.495, 9.337], [-5.287, 1.832, 9.337], [-2.115, -1.832, 9.337], [-1.057, 5.495, 9.337], [-4.758, -0.916, 9.337], [-3.172, 3.663, 9.337], [-0.529, 2.747, 9.337], [-2.644, 0.916, 9.337], [-3.701, -2.137, 7.0], [-5.816, -3.968, 7.0], [-4.758, 3.358, 7.0], [-1.586, -0.305, 7.0], [-6.873, 1.526, 7.0], [-4.23, 0.61, 7.0], [-2.644, 5.189, 7.0], [-6.345, -1.221, 7.0], [-2.115, 2.442, 7.0]]}, "structure_after_dft": {"cell_A": [[-1.586, 8.242, 0.0], [-6.345, -5.495, 0.0], [0.0, 0.0, 29.42]], "symbols": ["Mo", "S", "S", "Mo", "S", "S", "Mo", "S", "S", "Mo", "S", "S", "Mo", "S", "S", "Mo", "S", "S", "Mo", "S", "S", "Al", "Al", "Al", "Al", "Al", "Al", "Al", "Al", "Al", "Al", "Al", "Al", "Al", "Al", "Al", "Al", "Al", "Al", "Al", "Al", "Al", "Al", "Al", "Al", "Al", "Al", "Al", "Al", "Al", "Al", "Al", "Al", "Al", "Al", "Al", "Al", "Al", "Al", "Al", "Al", "Al", "Al", "Al", "Al", "Al"], "positions_A": [[-5.594, -3.204, 21.028], [-5.594, -1.372, 22.582], [-5.592, -1.372, 19.463], [-7.181, -0.46, 21.025], [-7.18, 1.372, 22.582], [-7.181, 1.372, 19.463], [-4.006, -0.46, 21.026], [-4.011, 1.372, 22.583], [-4.007, 1.371, 19.465], [-5.596, 2.29, 21.025], [-5.596, 4.12, 22.583], [-5.599, 4.126, 19.46], [-0.834, -0.46, 21.027], [-0.835, 1.372, 22.584], [-0.836, 1.375, 19.467], [-2.424, 2.287, 21.029], [-2.422, 4.12, 22.583], [-2.429, 4.114, 19.464], [-4.01, 5.034, 21.026], [-4.007, 6.866, 22.582], [-4.002, 6.862, 19.46], [-1.061, 5.503, 16.26], [-3.164, 3.672, 16.297], [-0.531, 2.744, 16.258], [-5.284, 1.829, 16.26], [-2.65, 0.917, 16.258], [-0.0, -0.001, 16.261], [-4.774, -0.92, 16.29], [-3.71, 6.421, 16.336], [-5.811, 4.57, 16.33], [-6.873, 1.526, 13.925], [-2.644, 5.189, 13.925], [-6.345, -1.221, 13.925], [-4.758, 3.358, 13.925], [-2.115, 2.442, 13.925], [-5.816, -3.968, 13.925], [-4.23, 0.61, 13.925], [-1.586, -0.305, 13.925], [-3.701, -2.137, 13.925], [-6.345, 3.052, 11.583], [-2.115, 6.716, 11.583], [-5.816, 0.305, 11.583], [-4.23, 4.884, 11.583], [-1.586, 3.968, 11.583], [-5.287, -2.442, 11.583], [-3.701, 2.137, 11.583], [-1.057, 1.221, 11.583], [-3.172, -0.61, 11.583], [-4.23, -3.663, 9.238], [-6.345, -5.495, 9.238], [-5.287, 1.832, 9.238], [-2.115, -1.832, 9.238], [-1.057, 5.495, 9.238], [-4.758, -0.916, 9.238], [-3.172, 3.663, 9.238], [-0.529, 2.747, 9.238], [-2.644, 0.916, 9.238], [-3.701, -2.137, 6.883], [-5.816, -3.968, 6.883], [-4.758, 3.358, 6.883], [-1.586, -0.305, 6.883], [-6.873, 1.526, 6.883], [-4.23, 0.61, 6.883], [-2.644, 5.189, 6.883], [-6.345, -1.221, 6.883], [-2.115, 2.442, 6.883]]}}], "run_times": ["starting structure from the learned potential PET-MAD, 2 runs (57 to 66 atoms): 39 to 43 s each on 16 vCPUs (AMD EPYC).", "r²SCAN+rVV10 relaxation in our DFT code, 2 runs (57 to 66 atoms): 189 to 214 s each on 16 vCPUs (AMD EPYC).", "r²SCAN+rVV10 single point in our DFT code, 2 runs (57 to 66 atoms): 106 to 145 s each on 16 vCPUs (AMD EPYC).", "r²SCAN+rVV10 single points on the whole and its two parts in our DFT code, 2 runs (57 to 66 atoms): 53 to 71 s each on 16 vCPUs (AMD EPYC)."]}